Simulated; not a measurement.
{"formula": "RbPrNb2O7", "space_group": "Imma", "property": "electric field gradients and quadrupole couplings", "method": {"name": "r²SCAN", "program": "our DFT code", "known_error": "In our tests on 74 crystals, 83 quadrupole couplings of various elements lay typically 10% from the measured ones, and within 25% four times in five, though small ones can be far off."}, "notes": ["The gradients are for atoms at rest. Vzz is the tensor's principal value of largest size. A coupling is the size of eQVzz/h, for the isotope's tabulated quadrupole moment Q (Stone, IAEA, INDC(NDS)-0833, 2021). A site's number counts its element's sites in the structure's order.", "Any hyperfine field from the 4f moments of Pr is left out.", "The remaining notes are on the crystal's structure and ground state.", "Pr is calculated as trivalent, with its 4f electrons held in the core, so their moment and levels are left out. Its PAW file is pslibrary's, regenerated with an added f projector that was set by agreement with VASP.", "Pr's filled 4f level can really lie above the anions' bands, and narrow the gap greatly.", "The gap in r²SCAN is usually too narrow, unless a real 4f level lies inside it."], "caution": "Some of these results are doubtful; see the notes after them.", "values": {"sites": {"Rb": {"Vzz_1e21_V_per_m2": 5.41, "asymmetry": 0.97, "isotope": "87Rb", "quadrupole_coupling_size_MHz": 17.5, "highest_NQR_line_MHz": 10.0}, "Pr": {"Vzz_1e21_V_per_m2": null}, "Nb": {"Vzz_1e21_V_per_m2": -4.04, "asymmetry": 0.52, "Vzz_axis": "towards a neighbouring O", "isotope": "93Nb", "quadrupole_coupling_size_MHz": 31.3, "highest_NQR_line_MHz": 5.1}, "O1": {"Vzz_1e21_V_per_m2": -1.26, "asymmetry": 0.36, "isotope": "17O", "quadrupole_coupling_size_MHz": 0.782, "highest_NQR_line_MHz": 0.229}, "O2": {"Vzz_1e21_V_per_m2": -2.95, "asymmetry": 0.55, "isotope": "17O", "quadrupole_coupling_size_MHz": 1.82, "highest_NQR_line_MHz": 0.52}, "O3": {"Vzz_1e21_V_per_m2": -2.42, "asymmetry": 0.68, "isotope": "17O", "quadrupole_coupling_size_MHz": 1.5, "highest_NQR_line_MHz": 0.419}, "O4": {"Vzz_1e21_V_per_m2": -4.35, "asymmetry": 0.03, "isotope": "17O", "quadrupole_coupling_size_MHz": 2.69, "highest_NQR_line_MHz": 0.807}}}, "structure": {"cell": {"a": 5.463, "b": 22.111, "c": 5.523}, "sites": [["Rb", "4a", 0, 0, 0], ["Pr", "4e", 0, 0.25, 0.0108], ["Nb", "8h", 0, 0.1475, 0.5045], ["O", "4e", 0, 0.25, 0.4362], ["O", "8g", 0.25, 0.1556, 0.25], ["O", "8g", 0.25, 0.6766, 0.25], ["O", "8h", 0, 0.0685, 0.5545]], "relaxed_in": "r²SCAN", "starting_structure": "a calculated one from the Materials Project"}, "ground_state": {"method": "r²SCAN", "program": "our DFT code", "energy_above_hull_meV_per_atom": 25, "magnetic_order_without_4f_moments": "none"}, "notes_on_the_results": {"notes": ["In 10²¹ V/m², Vzz comes out as −11.6 (asymmetry 0.77) at Pr. That isn't given as a value, since the 4f electrons are frozen as a round shell, which leaves out their own gradient.", "By Löwdin's projections, Nb's d orbitals hold 3.08 electrons, and dxy + dx²−y² − (dxz + dyz)/2 − dz² is −0.25, with z along the axis of Vzz. These counts move charge from anions to cations, so they compare only between sites with like neighbours, and to about 0.03 electron. A positive imbalance makes Vzz more positive, but uneven p orbitals, which aren't counted, often outweigh it.", "Where the asymmetry is near 1, Vzz's sign and axis say little."]}, "run_times": {"this_property": ["Our DFT code, r²SCAN single point with electric field gradients (22 atoms, 147 k-points): 10 s on 16 vCPUs (AMD EPYC).", "Our DFT code, r²SCAN single point (22 atoms, 147 k-points): 18 s on 16 vCPUs (AMD EPYC).", "Together these used 7.5 vCPU-minutes."]}}